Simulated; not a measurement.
{"formula": "Sr3PuO6", "space_group": "R-3", "property": "effective masses", "method": {"name": "r²SCAN without spin–orbit coupling or phonons, as the bare bands' conductivity masses, averaged over each edge's carriers at 300 K", "program": "The DFT code and BoltzTraP2 26.3.1"}, "notes": ["A carrier's mass is the harmonic mean over directions.", "The distance to the next band is the least at one k-point, among the states within 0.1 eV of the edge.", "The masses are averaged over magnetic domains.", "A density-of-states mass is that of one band with both spins which would hold as many carriers.", "The moments are held in their order, which a real crystal may have lost at 300 K. Another order, even of nearly the same energy, can halve or double a heavy mass.", "Values are capped at 50 mₑ. A heavier mass is only rough, and the interpolation's noise can make it far too light.", "In reality an actinide's 5f bands are much changed by spin–orbit coupling and by correlation, which are left out, so the figures for any edge that is made of them are only a rough guide.", "Coordinates of k are in the reciprocal axes of the conventional cell.", "The remaining notes are on the crystal's structure and ground state.", "A partly filled 5f shell has several states in r²SCAN, and a calculation can end in one that is up to 0.1 eV per atom above the lowest, with another gap and another ranking of the magnetic orders.", "r²SCAN puts the filled 5f levels of plutonium too high and the empty ones too low, so the real gap may be much wider than r²SCAN's, as it was by 1.5 to 2 eV in our tests of three dioxides.", "r²SCAN can choose the wrong magnetic order, or give one to a crystal that really has none."], "caution": "Some of these results are doubtful; see the notes after them.", "values": {"electron_mass_mₑ": "over 50", "electron_masses_by_direction_mₑ": {"in the ab plane": "over 50", "along c": "over 50"}, "electron_density_of_states_mass_mₑ": 16, "effective_density_of_conduction_states_at_300_K_per_cm3": 1.7e+21, "conduction_bottom_at": "zone-boundary point k = (0.5, 0.5, 0)", "distance_to_the_next_conduction_band_of_its_spin_eV": 0.0, "distance_to_the_conduction_bottom_of_the_other_spin_eV": 0.6, "hole_mass_mₑ": 16, "hole_masses_by_direction_mₑ": {"in the ab plane": 16, "along c": 17}, "hole_density_of_states_mass_mₑ": 7.8, "effective_density_of_valence_states_at_300_K_per_cm3": 5.4e+20, "valence_top_at": "zone-boundary point k = (0.5, 0, 0.5)", "distance_to_the_next_valence_band_of_its_spin_eV": 0.01, "distance_to_the_valence_top_of_the_other_spin_eV": 1.35}, "structure": {"cell": {"a": 10.051, "c": 11.853}, "sites": [["Sr", "18f", 0.0379, 0.2678, 0.2101], ["Pu", "3a", 0, 0, 0], ["Pu", "3b", 0, 0, 0.5], ["O", "18f", 0.0255, 0.1742, 0.8929], ["O", "18f", 0.0283, 0.1891, 0.4082]], "relaxed_in": "r²SCAN", "starting_structure": "a calculated one from the Alexandria database"}, "ground_state": {"method": "r²SCAN", "program": "dft", "energy_above_hull_meV_per_atom": 0, "magnetic_order": "ferromagnetic", "kind_of_order_is_decided_in_this_method": false}, "notes_on_the_results": {"notes": ["The conduction band comes within 0.02 eV of its bottom at the zone-boundary point k = (0.5, 0, 0.5) too.", "Electrons, whose edge lies at the zone-boundary point k = (0.5, 0.5, 0): 52 mₑ in the ab plane and 64 along c, with a harmonic mean of 55. Their band comes within 0.02 eV of that edge at the zone-boundary point k = (0.5, 0, 0.5), where the gap counts as direct. Their density-of-states mass, that of one band with both spins which would hold as many carriers as all their valleys do, is 16.4 mₑ. At the edge's own wavevector, the next band of its spin lies 0.03 eV higher. Among the states within 0.1 eV of the edge, that vertical distance falls to zero. The other spin's edge lies about 0.60 eV higher.", "HSE06 puts the valence top at zone-boundary point k = (0.5, 0.5, 0), so the holes' masses may differ from these.", "The gap of these bands, 0.96 eV, is well under HSE06's, 2.80, so their edges may be other states than the real ones, or have other shapes.", "The remaining notes are on the crystal's structure and ground state.", "The ground state's moments on plutonium are the spins alone, without the orbital moments that spin–orbit coupling brings. The real moments on plutonium, and their order, may be quite different, or they may vanish.", "The magnetic order is undecided, since the lowest states are too close to rank with confidence.", "A distortion to a lower symmetry shifts atoms by up to 0.01 Å, which is averaged out in the structure that is given."], "on_the_method": {"known_error": "We have no test on magnets or on bands as narrow as its electrons' and holes', whose masses depend strongly on the functional, and whose real carriers often hop as small polarons."}}, "run_times": {"this_property": ["r²SCAN single point with band energies, 4 runs (20 atoms, 126 k-points, spin-polarised): from 2.5 min (bands at 76 k-points) to 3.7 min (bands at 320 k-points) on 16 vCPUs (Intel Xeon), summing to 12 min.", "BoltzTraP2, band interpolation and Boltzmann transport (20 atoms, 7 bands, 339 irreducible k-points): 4 s on 4 vCPUs (AMD EPYC).", "Together these used 3.3 vCPU-hours."]}}